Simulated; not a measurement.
{"formula": "Ba2ZrO4", "space_group": "I4/mmm", "property": "shifts of the vibrations at Γ with pressure", "method": {"name": "harmonic modes at Γ, from force constants by perturbation theory in r²SCAN, in cells with 2% less and more volume, with the shape and atoms relaxed", "program": "The DFT code, with our own scripts for the modes and their slopes", "known_error": "In our tests on 14 insulators without moments, half of 62 measured slopes, all under 10 cm⁻¹ per GPa, were met within 0.4, and nine in ten within 1.1."}, "notes": ["A Grüneisen parameter is −d ln ν/d ln V, and a slope is that times the frequency over the bulk modulus, both at zero pressure and 0 K.", "In our tests, two codes' Grüneisen parameters differed by up to 0.15 for lines above 170 cm⁻¹, and mostly by up to 0.4 for those from 90 to 150, and none under 90 was compared. For a line near 90 cm⁻¹ that pressure softens fast, they were −5.9 and −4.4.", "Polar modes are taken at their transverse frequencies.", "The remaining notes are on the crystal's structure and ground state.", "The gap in r²SCAN is typically 20 to 30% too narrow, by our tests."], "structure": {"cell": {"a": 4.196, "c": 13.475}, "sites": [["Ba", "4e", 0, 0, 0.3526], ["Zr", "2a", 0, 0, 0], ["O", "4c", 0, 0.5, 0], ["O", "4e", 0, 0, 0.1572]], "relaxed_in": "r²SCAN", "starting_structure": "a calculated one from the Materials Project"}, "values": {"highest_mode_slope_cm-1_per_GPa": 4.8, "highest_mode_gruneisen_parameter": 1.05, "least_gruneisen_parameter_of_modes_from_50_cm-1": -0.16, "modes": [{"frequency_cm-1": 83, "symmetry": "Eg", "allowed_in": "Raman", "gruneisen_parameter": 3.5, "slope_cm-1_per_GPa": 2.5, "kinetic_energy_and_motion": "Ba 98%"}, {"frequency_cm-1": 150, "symmetry": "A1g", "allowed_in": "Raman", "gruneisen_parameter": 2.1, "slope_cm-1_per_GPa": 2.7, "kinetic_energy_and_motion": "Ba 100%"}, {"frequency_cm-1": 173, "symmetry": "Eu", "allowed_in": "infrared", "gruneisen_parameter": 1.08, "slope_cm-1_per_GPa": 1.6, "kinetic_energy_and_motion": "O 55%, Zr 37%"}, {"frequency_cm-1": 215, "symmetry": "Eg", "allowed_in": "Raman", "gruneisen_parameter": 0.34, "slope_cm-1_per_GPa": 0.6, "kinetic_energy_and_motion": "O 98%"}, {"frequency_cm-1": 221, "symmetry": "Eu", "allowed_in": "infrared", "gruneisen_parameter": 0.83, "slope_cm-1_per_GPa": 1.6, "kinetic_energy_and_motion": "O 71%, Zr 28%"}, {"frequency_cm-1": 252, "symmetry": "B2u", "allowed_in": "neither Raman nor infrared", "gruneisen_parameter": -0.16, "slope_cm-1_per_GPa": -0.3, "kinetic_energy_and_motion": "O 100%"}, {"frequency_cm-1": 316, "symmetry": "A2u", "allowed_in": "infrared", "gruneisen_parameter": 0.42, "slope_cm-1_per_GPa": 1.1, "kinetic_energy_and_motion": "O 52%, Zr 48%; stretches Zr–O"}, {"frequency_cm-1": 426, "symmetry": "A2u", "allowed_in": "infrared", "gruneisen_parameter": 1.28, "slope_cm-1_per_GPa": 4.7, "kinetic_energy_and_motion": "O 99%"}, {"frequency_cm-1": 510, "symmetry": "Eu", "allowed_in": "infrared", "gruneisen_parameter": 2.16, "slope_cm-1_per_GPa": 9.4, "kinetic_energy_and_motion": "O 98%; stretches Zr–O"}, {"frequency_cm-1": 533, "symmetry": "A1g", "allowed_in": "Raman", "gruneisen_parameter": 1.05, "slope_cm-1_per_GPa": 4.8, "kinetic_energy_and_motion": "O 100%; stretches Zr–O"}], "other_modes_as_cm-1_and_gruneisen_parameter": [[102, 4.0], [154, 3.2]], "bulk_modulus_GPa": 116, "percent_change_of_axes_for_1_percent_of_volume": {"a": 0.32, "c": 0.36}}, "ground_state": {"method": "r²SCAN", "program": "dft", "energy_above_hull_meV_per_atom": 0, "magnetic_order": "none"}, "notes_on_the_results": {"notes": ["A separate calculation of its harmonic spectrum, by frozen waves, found no imaginary mode at its own wavevectors."]}, "run_times": {"this_property": ["r²SCAN relaxation in a fixed cell, 5 runs (7 atoms, 400 k-points): from 6 s (1 step) to 28 s (2 steps) on 4 vCPUs, summing to 77 s.", "r²SCAN DFPT Γ-point phonons with their ground state, 3 runs (7 atoms, 72 k-points): 35 to 92 s each on 4 vCPUs, summing to 2.9 min.", "Together these used 17 vCPU-minutes."]}}